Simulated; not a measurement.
{"formula": "GdY2PtAu2In3", "space_group": "Amm2", "property": "Bader charges", "method": {"name": "r²SCAN, with Bader's analysis of the density", "program": "our DFT code", "known_error": "In our tests on over 100 crystals, our DFT code's and VASP's mean charges of an element differed by 0.01 e in the median, and by about 0.3 e at most, in perchlorates, where our DFT code's match a calculation with all the electrons."}, "notes": ["A Bader charge is not an oxidation state: in a salt it's usually smaller, and in an alloy it also counts how the atoms share the space.", "Our own script averages the atoms' charges, and gives any maximum of the density on a bond between two like atoms of a non-metal or metalloid to those atoms.", "Electrons between the atoms, as in an electride, count as an atom's unless the density has a maximum there.", "The values leave out spin–orbit coupling.", "The remaining notes are on the crystal's structure and ground state.", "r²SCAN can choose the wrong magnetic order in a metal."], "structure": {"cell": {"a": 3.935, "b": 13.373, "c": 7.713}, "sites": [["Gd", "2a", 0, 0, 0], ["Y", "4d", 0, 0.201, 0.3958], ["Pt", "2a", 0, 0, 0.5957], ["Au", "4e", 0.5, 0.1677, 0.0972], ["In", "2b", 0.5, 0, 0.3415], ["In", "4e", 0.5, 0.1277, 0.7243]], "relaxed_in": "r²SCAN", "starting_structure": "a calculated one from the Open Quantum Materials Database"}, "values": {"mean_charges_e": {"Gd": 1.59, "Y": 1.74, "Pt": -1.63, "Au": -1.77, "In": 0.03}, "mean_basin_volumes_Å3": {"Gd": 18.0, "Y": 15.9, "Pt": 25.9, "Au": 29.9, "In": 22.5}}, "ground_state": {"method": "r²SCAN", "program": "our DFT code", "energy_above_hull_meV_per_atom": 0, "magnetic_order": "antiferromagnetic"}, "run_times": {"this_property": ["Our DFT code, r²SCAN single point with Bader charges (18 atoms, 256 k-points, spin-polarised): 8.0 min on 16 vCPUs (Intel Xeon)."]}}